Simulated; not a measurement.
{"formula": "Zr2Rh5In", "space_group": "Pbam", "property": "orbital make-up of the electronic states", "method": {"name": "r²SCAN, with Löwdin's projections of the states", "program": "our DFT code", "known_error": "In our tests on 61 crystals, our DFT code and VASP agreed within 0.05 eV on a centre and 1 point on a share nine times in ten, but another choice of orbitals often changes a share by 10 to 60% of itself, and typically moves a centre by 0.1 eV, or by 0.3 for an early metal's d and 0.7 for a metal's p."}, "notes": ["Our DFT code projects the states on free atoms' orbitals, made orthogonal by Löwdin's method, and our own script averages over energy, so counts and shares are approximate.", "A shell's centre is the mean energy of the middle 80% of its filled states, over all its element's atoms, and its marks are the means around their 10% and 90% points. Its count includes its share of the bonds, so a formally empty shell has one too.", "Energies are from the Fermi level, and states are counted down to −12 eV, or −17 for Zr 4d, In 5s and In 5p. A shell may have gaps between its marks, so its centre is a mean and needn't be a level. Weight in a distant band can pull a mark far out, and the centre too.", "Densities of states are of both spins, and are converged to about 5%, except beside narrow peaks and in dips. Those at the Fermi level are averaged over about 0.1 eV, so beside a steep edge they take in its tail.", "The rest of the states lies in shells that aren't named, such as most elements' outer s, or in no orbital, as between the atoms. Most metals' empty p shells aren't projected on, so their neighbours' counts and shares take in part of that weight.", "These states are calculated without spin–orbit coupling, which would split In 5p."], "structure": {"cell": {"a": 5.586, "b": 11.124, "c": 4.111}, "sites": [["Zr", "4g", 0.1918, 0.1393, 0], ["Rh", "2b", 0, 0, 0.5], ["Rh", "4g", 0.2125, 0.3812, 0], ["Rh", "4h", 0.0505, 0.7509, 0.5], ["In", "2d", 0, 0.5, 0.5]], "relaxed_in": "r²SCAN", "starting_structure": "a calculated one from the Alexandria database"}, "values": {"filled_shells": {"Zr 4d": {"electrons_per_atom": 2.9, "centre_eV": -2.89, "lower_mark_eV": -4.7, "upper_mark_eV": -0.8}, "Rh 4d": {"electrons_per_atom": 8.3, "centre_eV": -2.47, "lower_mark_eV": -4.3, "upper_mark_eV": -0.8}, "In 5s": {"electrons_per_atom": 1.1, "centre_eV": -6.62, "lower_mark_eV": -7.7, "upper_mark_eV": -2.7}, "In 5p": {"electrons_per_atom": 2.3, "centre_eV": -3.1, "lower_mark_eV": -5.1, "upper_mark_eV": -0.7}}, "states_at_the_fermi_level_per_eV_per_atom": 0.59, "mean_states_per_eV_per_atom_in_ranges_from_the_fermi_level": {"−1.5 to 0 eV": 1.07, "−0.3 to 0 eV": 0.7, "0 to 0.3 eV": 0.49, "0 to 1.5 eV": 0.28}, "shares_at_the_fermi_level_percent": {"Rh 4d": 78, "Zr 4d": 9, "In 5p": 4, "the rest": 9}, "states_at_the_fermi_level_per_eV_per_atom_of_its_element": {"Zr 4d": 0.2, "Rh 4d": 0.74, "In 5s": 0.021, "In 5p": 0.21}}, "ground_state": {"method": "r²SCAN", "program": "our DFT code", "energy_above_hull_meV_per_atom": 0, "magnetic_order": "none"}, "notes_on_the_results": {"notes": ["Within 1.5 eV of the Fermi level the density of states, per eV and atom and averaged over about 0.1 eV, is highest (1.59) at the lower end of that range. Within 1.5 eV of the Fermi level it is lowest (0.053) at +0.75 eV."]}, "run_times": {"this_property": ["Our DFT code, r²SCAN single point with density of states (16 atoms, 252 k-points, 1,152-point k-mesh for the density of states): 87 s on 16 vCPUs (AMD EPYC)."]}}